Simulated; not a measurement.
{"layers_of": "acac", "formula": "C5H7O2", "series": "Only the coverage changes.", "abbreviations": {"acac": "acetylacetonate, C5H7O2"}, "face": "NiAl(100)", "about": "Part of a network of reactions for the thermal atomic layer deposition of NiAl on itself. The slab was cut from the crystal at rev-vdW-DF2's lattice (a = 2.881 Å), and is 8.6 Å thick, with its lowest 57% of atoms held and Al outermost. In rev-vdW-DF2 its surface energy is 26% above that of the lowest face that was tried, (110), at chemical potentials midway between those of the film's equilibria with its two neighbouring solids. In rev-vdW-DF2's tests of this slab with Cl, CO and an adatom, a finer k-mesh than the energies' moved an energy of adsorption by up to 0.02 eV (1.4%), a wider cell (where the site was the same) by 0.007 eV (0.4%), and more held layers by 0.03 eV (1.9%), where the percentages are of those energies' mean size.", "method": "Plane-wave PAW DFT in our DFT code. rev-vdW-DF2 made the structures and vibrations, from starts that learned potentials proposed, and r²SCAN+rVV10, optB88-vdW and RPBE are single points on those structures. optB88-vdW is close kin to rev-vdW-DF2, so their agreement shows little. RPBE has no dispersion, so it binds large fragments too weakly, to the slab and to each other. A star marks what is adsorbed. Energies are electronic, with no zero-point energy unless they say so. PET-MAD ran with D3 dispersion. The slab is Al48Ni36, with its lowest 48 atoms held, in a cell of 1.00 nm² by 27.5 Å, with a dipole correction. Its k-mesh is 2×2 shifted for structures and 3×3 shifted for energies, which are extrapolated from a Gaussian smearing of 0.2 eV. Each energy had a search for lower electronic states. rev-vdW-DF2's also tested for a magnet, and the other methods have spin only where it found one. Each layer is the lowest that was found with every copy whole and touching the slab, and with no atom of the slab over about 1.8 Å from its site. It has to repeat with the cell, so an order that doesn't fit is missed. Copies may not come within bonding distance, of about 1.25 single bonds, except by metal, Si or B atoms, or as bare P. Nothing here tests a layer against breaking up, or against a compound of the film. The cell holds only a few copies, and some counts can't pack evenly in it. So where the binding jumps, and by how much, depends on the cell as well as on the ligand. ", "known_errors": ["Against 9 binding energies of H, O and small molecules on Ru, Rh and Ir, derived from measurements, the mean absolute error was 0.33 eV (29% of the mean size) in rev-vdW-DF2, 0.49 (43%) in r²SCAN+rVV10, 0.33 (29%) in optB88-vdW and 0.29 (25%) in RPBE. In rev-vdW-DF2, all of them were too strong. RPBE's error is mostly that of NH₃ and two alkanes, which it binds too weakly or not at all. In rev-vdW-DF2, 7 differences between them of over 0.2 eV (0.61 on average) were 25% off, and 100% had the right sign. So rev-vdW-DF2 missed our pass mark (0.2 eV and 25%, with differences under 50% off and 85% right in sign). Trends between faces are barely tested. No measured case had a halogen, a precursor or a large ligand, or was on Mo or a compound.", "Against the 7 densest layers seen in vacuum on Ru and Rh, the mean absolute error was 0.10 of a layer (17% of the mean size) in rev-vdW-DF2, 0.14 (23%) in r²SCAN+rVV10, 0.10 (17%) in optB88-vdW and 0.08 (14%) in RPBE. Ours end where one more molecule binds by under 30 kT, partly at assumed temperatures, and Cl's and Br's were 56% and 31% too dense in rev-vdW-DF2, though slow sticking may limit the measured ones. Against 2 measured falls of binding with coverage on Ru, the mean absolute error was 0.18 eV (41% of the mean size) in rev-vdW-DF2, 0.15 (34%) in r²SCAN+rVV10, 0.18 (40%) in optB88-vdW and 0.07 (16%) in RPBE. So rev-vdW-DF2 met our pass mark (20% in the layers, and 0.2 eV and 50% in the falls). No measured case was of a large ligand, or on Mo or a compound.", "For 42 random fragments and faces, a search twice as long from another seed differed by 0.010 eV a copy on average over 216 counts (4% of their mean change with coverage), and 0.24 at worst, where no atom of the slab had moved by over 0.8 Å. Where one had, it was 0.037 eV a copy on average over 69 counts (11% of their mean change with coverage), and 0.23 at worst.", "In 54 random cases with no spin in the narrower cells, VASP's r²SCAN+rVV10 gave the changes in a copy's mean energy with coverage within 0.011 eV of this program's on average (2.4% of their mean size), and 0.05 eV at worst."], "search": "At each count the learned potential PET-MAD began 80 to 112 relaxations, of ordered and random arrangements and of changes to the lowest. Another learned potential also ranked the lowest, with short anneals. DFT relaxed up to 5 of each count, and a lower one may exist.", "reaction": "5 CH4(g) + 2 H2O(g) → acac* + 8.5 H2(g)", "how_to_read": "A further copy's energy is the mean for those added since the row before. Structures have z from the clean slab's highest atom, and leave out H. Distances between copies leave out H.", "clean_face_in_rev-vdW-DF2": {"sides_Å": [[10.39, 0.0], [-3.99, 9.59]], "repeats_of_its_smallest_cell": 12, "work_function_eV": 4.22, "highest_atoms_Å": "Ni 2.40 8.79 -1.36; Ni 4.79 7.19 -1.37; Ni 7.19 5.59 -1.36; Ni -1.60 7.99 -1.37; Ni 0.80 6.39 -1.37; Ni 3.20 4.79 -1.37; Ni 5.59 3.20 -1.37; Ni 7.99 1.60 -1.36; Ni -0.80 4.00 -1.36; Ni 1.60 2.40 -1.36; Ni 3.99 0.80 -1.37; Ni 0.00 0.00 -1.37; Al 2.80 6.79 0.00; Al 5.19 5.19 0.00; Al 7.59 3.59 0.00; Al -1.20 5.99 0.00; Al 1.20 4.40 0.00; Al 3.60 2.80 0.00; Al 5.99 1.20 0.00; Al 4.39 9.19 0.00; Al -0.40 2.00 0.00; Al 2.00 0.40 0.00; Al 0.40 8.39 0.00; Al 6.79 7.59 0.00"}, "layers": [{"copies": 1, "per_nm²": 1.0, "each_further_copy_eV": {"rev-vdW-DF2": 1.75, "r²SCAN+rVV10": 2.24, "optB88-vdW": 1.46, "RPBE": 3.96, "range": "2.50 eV, 106% of their mean size (0.78 eV without RPBE)", "signs": "agree"}, "in_rev-vdW-DF2": {"copies_by_their_bonds": {"C to 1 Al (×2); O to 1 Al; O to 2 Al": 1}, "bonds_to_the_slab_Å": {"C–Al": "2.11 to 2.21", "O–Al": "1.82 to 2.03"}, "mean_bader_charge_e": -2.48, "work_function_eV": 3.65, "largest_move_of_a_slab_atom_Å": 0.32, "structure_Å": "C -1.14 -0.97 3.01; C -0.67 -0.26 1.75; O 0.59 -0.91 1.32; C -0.35 1.21 2.05; C 0.94 1.67 2.40; C 1.14 2.81 3.35; O 2.04 1.20 1.87"}}, {"copies": 2, "per_nm²": 2.0, "each_further_copy_eV": {"rev-vdW-DF2": 1.9, "r²SCAN+rVV10": 2.41, "optB88-vdW": 1.57, "RPBE": 4.43, "range": "2.86 eV, 111% of their mean size (0.84 eV without RPBE)", "signs": "agree"}, "mean_of_all_copies_eV": {"rev-vdW-DF2": 1.83, "r²SCAN+rVV10": 2.32, "optB88-vdW": 1.52, "RPBE": 4.2}, "in_rev-vdW-DF2": {"copies_by_their_bonds": {"C to 1 Al (×2); O to 1 Al; O to 2 Al": 2}, "bonds_to_the_slab_Å": {"C–Al": "2.12 to 2.23", "O–Al": "1.82 to 2.05"}, "to_the_nearest_other_copy_Å": "3.29", "mean_bader_charge_e": -2.49, "work_function_eV": 3.3, "largest_move_of_a_slab_atom_Å": 0.27, "structure_Å": "C 0.50 1.49 3.02; C 0.98 2.16 1.74; O 2.23 1.49 1.32; C 1.32 3.62 2.03; C 2.62 4.10 2.33; C 2.85 5.26 3.24; O 3.70 3.63 1.75; C -3.61 4.23 3.02; C -3.18 4.93 1.74; O -4.28 5.83 1.32; C -1.96 5.81 2.03; C -2.02 7.19 2.33; C -1.03 7.85 3.24; O -2.86 8.00 1.75"}}, {"copies": 3, "per_nm²": 3.0, "each_further_copy_eV": {"rev-vdW-DF2": 2.37, "r²SCAN+rVV10": 2.64, "optB88-vdW": 1.97, "RPBE": 4.86, "range": "2.89 eV, 98% of their mean size (0.67 eV without RPBE)", "signs": "agree"}, "mean_of_all_copies_eV": {"rev-vdW-DF2": 2.01, "r²SCAN+rVV10": 2.43, "optB88-vdW": 1.67, "RPBE": 4.42}, "in_rev-vdW-DF2": {"copies_by_their_bonds": {"C to 1 Al (×2); O to 1 Al (×2)": 3}, "bonds_to_the_slab_Å": {"C–Al": "2.06 to 2.17", "O–Al": "1.77 to 1.86"}, "to_the_nearest_other_copy_Å": "2.91 to 3.14", "mean_bader_charge_e": -2.31, "work_function_eV": 3.33, "largest_move_of_a_slab_atom_Å": 0.19, "structure_Å": "C 7.03 3.87 3.10; C 7.15 4.62 1.77; O 5.89 5.25 1.55; C 8.31 5.73 1.95; C 7.85 7.00 2.41; C 8.25 7.57 3.74; O 7.01 7.70 1.74; C 3.23 7.11 3.02; C 2.84 7.85 1.75; O 3.77 8.91 1.57; C 1.36 8.41 1.96; C 1.22 9.75 2.40; C 0.42 10.13 3.60; O 1.74 10.74 1.74; C -0.06 1.53 3.03; C 0.67 1.95 1.76; O 1.75 1.05 1.58; C 1.22 3.47 1.95; C 2.56 3.48 2.47; C 2.87 3.83 3.89; O 3.55 3.08 1.77"}}, {"copies": 4, "per_nm²": 4.0, "each_further_copy_eV": {"rev-vdW-DF2": 5.23, "r²SCAN+rVV10": 6.01, "optB88-vdW": 4.67, "RPBE": 9.12, "range": "4.45 eV, 71% of their mean size (1.34 eV without RPBE)", "signs": "agree"}, "mean_of_all_copies_eV": {"rev-vdW-DF2": 2.81, "r²SCAN+rVV10": 3.33, "optB88-vdW": 2.42, "RPBE": 5.59}, "in_rev-vdW-DF2": {"copies_by_their_bonds": {"O to 1 Al; O to 2 Al": 1, "C to 1 Al (×2); O to 2 Al (×2)": 1, "C to 1 Al (×3); O to 2 Al (×2)": 1, "C to 1 Al; O to 1 Al; O to 2 Al": 1}, "bonds_to_the_slab_Å": {"C–Al": "1.99 to 2.28", "O–Al": "1.81 to 2.10"}, "to_the_nearest_other_copy_Å": "2.70 to 2.88", "mean_bader_charge_e": -2.49, "work_function_eV": 2.98, "largest_move_of_a_slab_atom_Å": 0.62, "structure_Å": "C 5.67 4.42 3.58; C 5.93 5.76 3.00; O 5.79 5.94 1.69; C 6.30 6.82 3.82; C 6.44 8.15 3.40; C 6.72 9.19 4.46; O 6.32 8.53 2.18; C -0.40 7.21 2.97; C -0.91 7.83 1.68; O -2.05 7.01 1.23; C -1.23 9.30 1.98; C 0.00 9.95 2.20; C 0.34 10.83 3.35; O 1.00 9.63 1.39; C 8.71 4.16 3.11; C 8.91 3.69 1.68; O 9.97 4.64 1.11; C 9.31 2.21 1.62; C 8.10 1.24 1.65; C 7.75 0.71 3.02; O 6.91 2.03 1.20; C 2.90 7.37 4.19; C 2.79 6.59 2.90; O 2.89 7.28 1.77; C 2.58 5.25 2.97; C 2.45 4.24 1.90; C 1.89 3.03 2.63; O 3.85 3.84 1.33"}}], "denser_layers": "With 5 copies DFT's relaxations left no such layer: a copy broke up (4 starts); two copies came within bonding distance (3 starts). So the last row is where the search ended, and a real layer may saturate before or after it.", "whether_the_methods_agree_on_further_copies": {"margin_eV": 0.05, "on_each_member's_sign": {"agree": 4, "disagree": 0}, "on_each_pair's_order": {"agree": 6, "disagree": 0}}, "run_times": ["a search for a fragment's layers with the learned potential PET-MAD (154 atoms): 2,003 s on 16 vCPUs (Intel Xeon).", "anneals by molecular dynamics, and relaxations with a learned potential, and not DFT, 5 runs (98 to 154 atoms): 90 to 120 s each on one shared H100.", "relaxations with a learned potential, and not DFT, 5 runs (98 to 154 atoms): 2 to 5 s each on one shared H100.", "rev-vdW-DF2 relaxation of a slab in our DFT code, 26 runs (84 to 154 atoms): 53 to 851 s each on 16 vCPUs (AMD EPYC, Intel Xeon).", "rev-vdW-DF2 single point on a slab in our DFT code, with a search for lower electronic states, 6 runs (84 to 140 atoms): 37 to 599 s each on 16 vCPUs (AMD EPYC, Intel Xeon).", "r²SCAN+rVV10 single point on a slab in our DFT code, with a search for lower electronic states, 5 runs (84 to 140 atoms): 130 to 235 s each on 16 vCPUs (AMD EPYC, Intel Xeon).", "optB88-vdW single point on a slab in our DFT code, with a search for lower electronic states, 5 runs (84 to 140 atoms): 42 to 117 s each on 16 vCPUs (AMD EPYC, Intel Xeon).", "RPBE single point on a slab in our DFT code, with a search for lower electronic states, 5 runs (84 to 140 atoms): 40 to 130 s each on 16 vCPUs (AMD EPYC, Intel Xeon)."]}